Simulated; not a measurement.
{"formula": "FeP2", "space_group": "Pnnm", "property": "phonon spectrum", "method": {"name": "harmonic phonons by finite displacements in r²SCAN", "program": "The DFT code for the forces and phonopy 4.13 for the interpolation, with our own scripts for the force constants and sums", "known_error": "In our tests of r²SCAN on insulators without moments, the highest optical frequency at Γ, without any longitudinal shift, was typically 1.3% from the measured one (91 crystals) and the entropy at 298 K 1.2% (62), with nine in ten within about 6 and 4%, but one soft polar mode was 30% too low."}, "notes": ["The force constants are from frozen waves at 9 distinct wavevectors, on a superlattice that is at least 10 Å across.", "The LO–TO splitting is from Born charges and ε∞ found by perturbation theory with r²SCAN.", "The optical frequencies at Γ are without the shift of the longitudinal modes.", "The sums over the modes are given whether or not the crystal survives to each temperature, and leave out anharmonicity and thermal expansion.", "An instability between the calculated wavevectors could be missed, as could a weak one to a uniform strain.", "The Debye temperature is that of a Debye spectrum with the same mean frequency, and can lie far from the usual one, which rests on the sound waves.", "The dispersion's lines are in the reciprocal axes of the conventional cell, and run from Γ up to the wave that doubles the primitive cell. A point with * is interpolated, which is least sure for the lowest branches, and can make a real mode imaginary. At ζ = 0 the longitudinal modes have their shift for that direction.", "Wavevectors q are in the reciprocal axes of the conventional cell."], "structure": {"cell": {"a": 4.928, "b": 5.633, "c": 2.718}, "sites": [["Fe", "2a", 0, 0, 0], ["P", "4g", 0.1713, 0.3692, 0]], "relaxed_in": "r²SCAN", "starting_structure": "a calculated one from the Materials Project"}, "values": {"has_imaginary_modes": false, "highest_frequency_cm-1": 504, "optical_frequencies_at_gamma_cm-1": [223, 261, 269, 275, 277, 302, 319, 327, 330, 412, 420, 432, 444, 488, 497], "highest_longitudinal_frequency_at_gamma_cm-1": 498, "frequencies_at_zone_boundary_cm-1": {"q = (0, 1/2, 0)": [137, 137, 172, 172, 245, 245, 264, 264, 313, 313, 319, 319, 431, 431, 470, 470, 485, 485], "q = (1/2, 0, 1/2)": [162, 162, 240, 240, 330, 330, 358, 358, 372, 372, 380, 380, 423, 423, 425, 425, 457, 457], "q = (1/2, 0, 0)": [188, 188, 196, 196, 252, 252, 267, 267, 298, 298, 306, 306, 412, 412, 477, 477, 499, 499], "q = (1/2, 1/2, 0)": [194, 194, 207, 207, 242, 242, 264, 264, 309, 309, 310, 310, 429, 429, 438, 438, 504, 504], "q = (0, 0, 1/2)": [202, 202, 296, 296, 316, 316, 341, 341, 363, 363, 375, 375, 394, 394, 439, 439, 464, 464], "q = (1/2, 1/2, 1/2)": [207, 207, 255, 255, 299, 299, 325, 325, 368, 368, 404, 404, 411, 411, 430, 430, 472, 472], "q = (0, 1/2, 1/2)": [252, 252, 275, 275, 304, 304, 351, 351, 358, 358, 388, 388, 398, 398, 414, 414, 475, 475]}, "dispersion_cm-1": {"(ζ, 0, 0)": {"ζ = 0": [0, 0, 0, 223, 261, 269, 275, 277, 303, 319, 327, 336, 412, 432, 444, 488, 497, 498], "ζ = 1/8*": [51, 54, 78, 226, 264, 265, 268, 284, 295, 319, 326, 331, 414, 428, 448, 487, 498, 498], "ζ = 1/4*": [100, 106, 151, 233, 249, 264, 272, 272, 290, 317, 320, 320, 417, 420, 458, 486, 497, 499], "ζ = 3/8*": [147, 154, 209, 221, 244, 244, 259, 280, 298, 306, 307, 313, 413, 416, 469, 483, 497, 500], "ζ = 1/2": [188, 188, 196, 196, 252, 252, 267, 267, 298, 298, 306, 306, 412, 412, 477, 477, 499, 499]}, "(0, ζ, 0)": {"ζ = 0": [0, 0, 0, 223, 262, 269, 275, 277, 302, 319, 330, 346, 412, 420, 444, 477, 488, 497], "ζ = 1/8*": [34, 48, 70, 217, 255, 261, 276, 286, 300, 319, 327, 343, 415, 422, 449, 476, 486, 497], "ζ = 1/4*": [69, 94, 135, 197, 237, 259, 273, 294, 298, 318, 321, 336, 421, 425, 460, 473, 482, 496], "ζ = 3/8*": [103, 136, 169, 185, 218, 260, 269, 276, 307, 317, 317, 327, 428, 429, 470, 474, 475, 492], "ζ = 1/2": [137, 137, 172, 172, 245, 245, 264, 264, 313, 313, 319, 319, 431, 431, 470, 470, 485, 485]}, "(0, 0, ζ)": {"ζ = 0": [0, 0, 0, 223, 261, 269, 275, 277, 302, 327, 330, 412, 420, 432, 444, 473, 488, 497], "ζ = 1/8*": [75, 94, 122, 248, 273, 279, 294, 301, 302, 327, 334, 411, 415, 426, 443, 474, 480, 492], "ζ = 1/4*": [136, 172, 222, 281, 294, 299, 299, 320, 331, 349, 354, 404, 409, 411, 440, 463, 472, 481], "ζ = 3/8*": [177, 208, 283, 293, 302, 308, 326, 335, 346, 367, 368, 396, 398, 401, 438, 447, 465, 470], "ζ = 1/2": [202, 202, 296, 296, 316, 316, 341, 341, 363, 363, 375, 375, 394, 394, 439, 439, 464, 464]}}, "density_of_states": {"bin_width_cm-1": 40, "percent_of_modes": [0, 0, 1, 2, 6, 7, 13, 16, 12, 9, 17, 12, 5]}, "mean_frequency_cm-1": 339, "mean_frequency_by_element_cm-1": {"Fe": 308, "P": 354}, "debye_temperature_of_the_mean_frequency_K": 650, "widest_gap_cm-1": 0, "zero_point_energy_meV_per_atom": 63.0, "vibrational_free_energy_meV_per_atom": {"50 K": 63, "100 K": 62, "200 K": 57, "298 K": 43, "600 K": -35, "1000 K": -196}, "vibrational_entropy_J_per_K_mol_atoms": {"50 K": 0.2, "100 K": 2.2, "200 K": 9.5, "298 K": 16.7, "600 K": 32.1, "1000 K": 44.4}, "isochoric_heat_capacity_J_per_K_mol_atoms": {"50 K": 0.8, "100 K": 5.8, "200 K": 15.6, "298 K": 19.9, "600 K": 23.5, "1000 K": 24.4}, "isochoric_specific_heat_at_298_K_J_per_g_K": 0.506, "mean_on_site_force_constant_N_per_m": {"Fe": 337, "P": 246}, "rms_displacement_along_one_axis_at_298_K_Å": {"Fe": 0.047, "P": 0.056}, "rms_displacement_along_one_axis_at_0_K_Å": {"Fe": 0.033, "P": 0.041}, "rms_displacement_by_axis_at_298_K_Å": {"Fe": {"a": 0.048, "b": 0.048, "c": 0.046}, "P": {"a": 0.052, "b": 0.055, "c": 0.061}}}, "ground_state": {"method": "r²SCAN", "program": "dft", "energy_above_hull_meV_per_atom": 0, "magnetic_order": "none"}, "notes_on_the_results": {"notes": ["The zone's boundary is listed only where a wave doubles the cell. The softest mode there has 57% of its kinetic energy on P and 43% on Fe, and moves the atoms mostly along c.", "The spectrum has no gap wider than 6 cm⁻¹.", "The remaining notes are on the crystal's structure and ground state.", "At its size, the gap in r²SCAN is typically 20 to 40% too narrow, by our tests, and can be under half the real one."]}, "run_times": {"this_property": ["r²SCAN single point, 9 runs (6 atoms, 720 k-points): 11 to 41 s each on 4 vCPUs (AMD EPYC), summing to 4.4 min.", "r²SCAN single point, 31 runs: from 12 s (12 atoms, 360 k-points) to 44 s (24 atoms, 180 k-points) on 16 vCPUs (AMD EPYC), summing to 12 min.", "r²SCAN DFPT permittivity and Born charges with their ground state (6 atoms, 320 k-points, further k-points of its own for the field's response): 16 s on 16 vCPUs (AMD EPYC).", "phonopy, phonon spectrum and thermal properties from given force constants (6 atoms): 3 s on 4 vCPUs (AMD EPYC).", "phonopy, phonon density of states from given force constants (6 atoms): 2 s on 4 vCPUs (AMD EPYC).", "phonopy, phonon dispersion from given force constants (6 atoms): 2 s on 4 vCPUs (AMD EPYC).", "Together these used 3.5 vCPU-hours."]}}